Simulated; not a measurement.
{"formula": "Sc2Ni4GaGe3", "space_group": "P-4m2", "property": "electric field gradients and quadrupole couplings", "method": {"name": "r²SCAN", "program": "our DFT code", "known_error": "In our tests on 74 crystals, none a known magnet or with a U, 83 quadrupole couplings lay typically 10% from the measured ones, but small ones can be far off, and in four salts with nearly degenerate d orbitals Fe's Mössbauer splittings were mostly 1.6 to 3 times too large."}, "notes": ["The gradients are for atoms at rest. Vzz is the tensor's principal value of largest size. A coupling is the size of eQVzz/h, for the isotope's tabulated quadrupole moment Q (Stone, IAEA, INDC(NDS)-0833, 2021). A site's number counts its element's sites in the structure's order.", "The gradients are those of the magnetic state, whose order, uneven filling of the orbitals or slight distortion can give a site a gradient or an asymmetry that the structure's symmetry forbids. Where it makes a site's atoms differ, the largest is given. An NQR line leaves out the hyperfine field of that order, which would split it."], "caution": "Some of these results are doubtful; see the notes after them.", "structure": {"cell": {"a": 3.843, "c": 9.965}, "sites": [["Sc", "2g", 0, 0.5, 0.2502], ["Ni", "1a", 0, 0, 0], ["Ni", "1b", 0.5, 0.5, 0], ["Ni", "2g", 0, 0.5, 0.6382], ["Ga", "1c", 0.5, 0.5, 0.5], ["Ge", "1d", 0, 0, 0.5], ["Ge", "2g", 0, 0.5, 0.8637]], "relaxed_in": "r²SCAN", "starting_structure": "a calculated one from the Alexandria database"}, "values": {"sites": {"Sc": {"Vzz_1e21_V_per_m2": 1.95, "asymmetry": 0.39, "isotope": "45Sc", "quadrupole_coupling_size_MHz": 10.4, "highest_NQR_line_MHz": 2.19}, "Ni1": {"Vzz_1e21_V_per_m2": -1.57, "asymmetry": 0.0, "isotope": "61Ni", "quadrupole_coupling_size_MHz": 6.16, "highest_NQR_line_MHz": 3.08}, "Ni2": {"Vzz_1e21_V_per_m2": -1.47, "asymmetry": 0.0, "isotope": "61Ni", "quadrupole_coupling_size_MHz": 5.74, "highest_NQR_line_MHz": 2.87}, "Ni3": {"Vzz_1e21_V_per_m2": 0.25, "asymmetry": 0.74, "isotope": "61Ni", "quadrupole_coupling_size_MHz": 0.98, "highest_NQR_line_MHz": 0.533}, "Ga": {"Vzz_1e21_V_per_m2": -4.62, "asymmetry": 0.0, "Vzz_axis": "along c", "isotope": "69Ga", "quadrupole_coupling_size_MHz": 19.1, "highest_NQR_line_MHz": 9.55}, "Ge1": {"Vzz_1e21_V_per_m2": -3.5, "asymmetry": 0.0, "isotope": "73Ge", "quadrupole_coupling_size_MHz": 16.6, "highest_NQR_line_MHz": 2.76}, "Ge2": {"Vzz_1e21_V_per_m2": -3.16, "asymmetry": 0.07, "isotope": "73Ge", "quadrupole_coupling_size_MHz": 15.0, "highest_NQR_line_MHz": 2.49}}}, "ground_state": {"method": "r²SCAN", "program": "our DFT code", "energy_above_hull_meV_per_atom": 51, "magnetic_order": "ferromagnetic", "kind_of_order_is_decided_in_this_method": false}, "notes_on_the_results": {"notes": ["By Löwdin's projections, Ga's p orbital along the axis of Vzz holds 1.02 electrons, and the two across it 0.76 each on average. These counts move charge from anions to cations, so they compare only between sites with like neighbours, and to about 0.03 electron. In our tests such counts followed large changes of a gradient, but not always those of about 10%.", "The gradient at Ni1, Ni2 and Ni3 is less sure than the known error says. In our repeats of gradients over 0.3 × 10²¹ V/m² that passed our other checks, our DFT code's and VASP's sizes differed by over a quarter at 17 of 48 sites of Ni and 12 of 44 of Ir, against 4% of all others.", "At Sc, Ni1, Ni2, Ni3, Ge1 and Ge2, a coarser mesh of k-points may change the gradient by up to a quarter, or by 0.04 × 10²¹ V/m² where it is small.", "The remaining notes are on the crystal's structure and ground state.", "The magnetic order is undecided, since the lowest states are too close to rank with confidence. DFT often gives a metal weak moments that the real one lacks, so this one's may not be real."]}, "run_times": {"this_property": ["Our DFT code, r²SCAN single point with electric field gradients, 2 runs (10 atoms, spin-polarised): 79 s (2,700 k-points) and 2.0 min (1,296 k-points) on 16 vCPUs.", "Our DFT code, r²SCAN single point (10 atoms, 784 k-points, spin-polarised): 38 s on 16 vCPUs (AMD EPYC).", "Together these used 64 vCPU-minutes."]}}